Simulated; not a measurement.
{"formula": "VO2", "space_group": "Pbca", "property": "effective masses", "method": {"name": "r²SCAN+U without spin–orbit coupling or phonons, as the bare bands' conductivity masses, averaged over each edge's carriers at 300 K", "program": "The DFT code and BoltzTraP2 26.3.1", "known_error": "We have no test on magnets, whose masses depend strongly on the functional and the U."}, "notes": ["A carrier's mass is the harmonic mean over directions.", "The distance to the next band is the least at one k-point, among the states within 0.1 eV of the edge.", "A density-of-states mass is that of one band with both spins which would hold as many carriers.", "The moments are held in their order, which a real crystal may have lost at 300 K. Another order, even of nearly the same energy, can halve or double a heavy mass.", "These masses can depend strongly on the U, and with the same U two codes differed by a quarter in one of our tests. Real carriers in such a crystal may hop as small polarons, which are left out.", "The remaining notes are on the crystal's structure and ground state.", "A real form can lie above another if it is made at high pressure or temperature. DFT can also misrank two forms, as r²SCAN puts rutile above anatase, and hcp Co above bcc.", "r²SCAN+U can choose the wrong magnetic order, or give one to a crystal that really has none.", "A U can give moments to a compound with one d electron that really has none, as it does the metal SrVO₃, and VO₂, whose ions really pair."], "caution": "Some of these results are doubtful; see the notes after them.", "values": {"electron_mass_mₑ": 1.1, "electron_masses_by_direction_mₑ": {"along c": 0.71, "along b": 0.93, "along a": 3.9}, "electron_density_of_states_mass_mₑ": 0.79, "effective_density_of_conduction_states_at_300_K_per_cm3": 1.8e+19, "conduction_bottom_at": "Γ", "distance_to_the_next_conduction_band_of_its_spin_eV": 0.19, "distance_to_the_conduction_bottom_of_the_other_spin_eV": 0.96, "hole_mass_mₑ": 2.2, "hole_masses_by_direction_mₑ": {"along c": 1.1, "along a": 3.5, "along b": 4.9}, "hole_density_of_states_mass_mₑ": 1.8, "effective_density_of_valence_states_at_300_K_per_cm3": 6.1e+19, "valence_top_at": "Γ", "distance_to_the_next_valence_band_of_its_spin_eV": 0.03, "distance_to_the_valence_top_of_the_other_spin_eV": 1.74}, "structure": {"cell": {"a": 5.109, "b": 9.061, "c": 5.32}, "sites": [["V", "8c", 0.1469, 0.129, 0.0916], ["O", "8c", 0.0299, 0.7267, 0.1196], ["O", "8c", 0.1925, 0.5071, 0.3641]], "relaxed_in": "r²SCAN+U (U = 1 eV on V)", "starting_structure": "a calculated one from the Materials Project"}, "ground_state": {"method": "r²SCAN+U", "program": "dft", "energy_above_hull_meV_per_atom": 6, "magnetic_order": "ferromagnetic"}, "notes_on_the_results": {"notes": ["The gap of these bands, 0.36 eV, is well under HSE06's, 1.86, but HSE06 can overstate the gaps of such compounds, so either may be the nearer.", "The real crystal may be a metal, without these band edges.", "The remaining notes are on the crystal's structure and ground state.", "The crystal lies 6 meV per atom above another structure of this formula, one from our own calculations in space group P2_1/c.", "The gap depends on the magnetic order: on the k-points of the final runs in r²SCAN+U, an order with opposed spins at +15.6 meV per V has a gap about 0.6 eV wider than the given order's."]}, "run_times": {"this_property": ["r²SCAN+U single point with band energies, 6 runs (24 atoms, 180 k-points, spin-polarised): from 12 s (bands at 1 k-point) to 49 s (bands at 320 k-points) on 16 vCPUs (AMD EPYC), summing to 3.2 min.", "BoltzTraP2, band interpolation and Boltzmann transport (24 atoms, 8 bands, 418 irreducible k-points): 5 s on 4 vCPUs (Intel Xeon).", "Together these used 51 vCPU-minutes."]}}